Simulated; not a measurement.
{"formula": "Bi2Se3", "space_group": "R-3m", "property": "a dopant's or impurity's charge states, levels and formation energy", "of": {"defect": "Zn on Bi's site"}, "series": ["Guests on Bi's site in Bi2Se3 (R-3m)", "Zn on Bi's site in different crystals"], "results": {"r²SCAN+rVV10": {"method": {"name": "r²SCAN+rVV10 supercell at one k-point, searched from several starting structures in PBEsol, corrected for its size, and set against HSE06's band edges, with the energies of the states that are stable or nearly so from a larger supercell of 95 atoms at four k-points", "program": "VASP 6.6.1 for the supercells and the alignment of the band edges, and our DFT code for the host's permittivities, gap in HSE06 and competing phases, with our own scripts for the search, the relaxations and the size correction", "known_error": "As it's run here, 23 levels of single acceptors were 0.20 eV from measured ones on average, or 48% of their mean depth, and mostly too deep. It gave no value for 1 more, which may be the harder ones. For impurities of all sorts it missed our pass mark in Ge, since it lacked over a fifth of the levels and it often mistook the change from one guest to another: 29 levels were 24% of the gap off on average, and mostly too high. The tests of the method as it's run here weren't blind: the calculation, and our rules for which values count, were refined after results on those cases had been seen, though nothing was fitted to them. With earlier builds and no larger supercell, a blind test missed our pass mark on 15 acceptors, whose depths were 0.20 eV from measured ones on average (75% of the mean depth), and mostly too large. Formation energies were checked only for 8 interstitial 3d metals in Si, and were 0.43 eV (16%) from measured ones on average, and mostly too low.", "formation_energies": "They are VASP's, all lowered by 0.02 eV, which is our DFT code's difference from it on single points at a charge of −1, each with its own elements. That is because VASP's PAW files here are lighter."}, "values": {"host_band_gap_in_HSE06_eV": 0.81, "stable_charges": [0, -1], "transition_levels": [{"charges": "0/-1", "rests_on": "a hydrogen-like model with r²SCAN's band mass", "above_valence_band_eV": 0.0, "below_conduction_band_eV": 0.81, "kind": "shallow acceptor"}], "formation_energy_with_fermi_level_at_valence_band_top_eV": {"+1": 1.36, "0": 1.03, "-1": 1.03}, "formation_energy_with_fermi_level_in_mid_gap_eV": 0.63, "growth_for_these_energies": {"favours_the_defect": "most", "chemical_potentials_from_elements_at_0_K_eV": {"Zn": -1.66, "Bi": -1.09}, "in_equilibrium_with": ["elemental Se", "solid ZnSe from the Materials Project"]}}, "bader_charges": {"method": "Bader's partition of r²SCAN+rVV10's density in our DFT code, on VASP's structures and spins, in units of e. They are usually much smaller than formal charges.", "by_the_cell's_charge": {"−1": {"guest": 0.79, "atom_that_it_replaces": 1.11, "nearest_neighbours": [{"element": "Se", "count": 3, "mean_charge": -0.71, "in_the_perfect_crystal": -0.66}]}}}, "second_code": {"method": "Our DFT code repeated the stable states in r²SCAN+rVV10 as single points on VASP's structures and spins, with its own PAW files and its own energies of the elements. It then searched each for a lower electronic state, with the spin free and the atoms held. The structures, the band edges, any change in a larger supercell and any hydrogen-like estimate are taken from the first calculation, so those aren't checked.", "formation_energy_from_the_elements_in_mid_gap": {"VASP_eV": 0.09, "dft_eV": 0.07}, "search_by_charge": {"−1": "It found no state more than 0.05 eV lower."}}}, "HSE06": {"method": {"name": "HSE06 supercell at one k-point, with the atoms relaxed from where r²SCAN+rVV10 left them after a search in PBEsol, and corrected for its size, with r²SCAN+rVV10's changes of energy in a larger supercell of 95 atoms at four k-points", "program": "Our DFT code, after the semilocal runs in VASP 6.6.1, with our own scripts for the search, the relaxations and the size correction", "known_error": "As it's run here, 22 levels of single acceptors were 0.12 eV from measured ones on average, or 29% of their mean depth. It gave no value for 2 more, which may be the harder ones. For impurities of all sorts it missed our pass mark in Ge, since it lacked over a fifth of the levels and it often mistook the change from one guest to another: 30 levels were 24% of the gap off on average, and mostly too high. The tests of the method as it's run here weren't blind: the calculation, and our rules for which values count, were refined after results on those cases had been seen, though nothing was fitted to them."}, "values": {"host_band_gap_eV": 0.84, "stable_charges": [0, -1], "transition_levels": [{"charges": "0/-1", "rests_on": "a hydrogen-like model with r²SCAN's band mass", "above_valence_band_eV": 0.0, "below_conduction_band_eV": 0.84, "kind": "shallow acceptor"}]}}, "DD-RSH-CAM": {"method": {"name": "DD-RSH-CAM supercell at one k-point, with the atoms relaxed from where r²SCAN+rVV10 left them after a search in PBEsol, and corrected for its size, with r²SCAN+rVV10's changes of energy in a larger supercell of 95 atoms at four k-points", "program": "Our DFT code, after the semilocal runs in VASP 6.6.1, with our own scripts for the search, the relaxations and the size correction", "known_error": "As it's run here, 20 levels of single acceptors were 0.53 eV from measured ones on average, or 122% of their mean depth, and mostly too deep. We count that as a miss. It gave no value for 4 more, which may be the harder ones. For impurities of all sorts it missed our pass mark in Ge, since it lacked over a fifth of the levels and it often mistook the change from one guest to another: 30 levels were 23% of the gap off on average, and mostly too high. The tests of the method as it's run here weren't blind: the calculation, and our rules for which values count, were refined after results on those cases had been seen, though nothing was fitted to them."}, "values": {"host_band_gap_eV": 0.75, "stable_charges": [0, -1], "transition_levels": [{"charges": "0/-1", "rests_on": "a hydrogen-like model with r²SCAN's band mass", "above_valence_band_eV": 0.0, "below_conduction_band_eV": 0.75, "kind": "shallow acceptor"}]}}}, "agreement": "The functionals r²SCAN+rVV10, HSE06 and DD-RSH-CAM agree that this defect can turn negative (an acceptor level), and that it is stable at a charge of 0 and −1. A level counts here however deep it is, and needn't dope the crystal. The one level that can be compared is (0/−1): r²SCAN+rVV10, HSE06 and DD-RSH-CAM make it shallow by the same hydrogen-like model, and differ by under 1% of the gap. These results aren't independent: the hybrids start from r²SCAN+rVV10's structures and spins, or from each other's, and try no other charge, and r²SCAN+rVV10 takes HSE06's band edges.", "formation_energy_from_the_elements_in_mid_gap": {"about": "The guest comes from its element at 0 K, and any atom that it replaces returns to its own, so no compound limits their chemical potentials. The Fermi level is in the middle of HSE06's gap, and each method has its own lowest charge there. The elements have r²SCAN's structures and magnetic orders in each method, but for weak moments and moves worth under 0.05 eV, and any change that r²SCAN found in a larger supercell is added in each. Unless it's noted otherwise, the r²SCAN and rev-vdW-DF2 values are VASP's, shifted by our DFT code's difference from it on single points in r²SCAN. The HSE06 value comes from the same code and supercells as its levels, with no dispersion forces. The rev-vdW-DF2 value comes from single points in VASP on r²SCAN's structures and spins, at each charge within 0.5 eV of the lowest in r²SCAN. HSE06's and rev-vdW-DF2's formation energies haven't been checked against measurements.", "r²SCAN+rVV10": {"program": "VASP, shifted towards our DFT code", "charge": -1, "energy_eV": 0.07}, "HSE06": {"program": "our DFT code", "charge": -1, "energy_eV": -0.16, "by_charge_with_fermi_level_at_valence_band_top_eV": {"−1": 0.26}}, "rev-vdW-DF2": {"program": "VASP, shifted towards our DFT code", "charge": -1, "energy_eV": 0.25}, "agreement": {"on_the_sign": "they disagree", "spread_eV": 0.41, "spread_as_percent_of_the_mean_size": 256}}, "explaining_quantities": {"about": "These are for the first supercell, and the charges that came out stable, except those whose energy is only an estimate. Each functional relaxes from the last one's structure, and stops once it's predicted to gain under 8 meV more (16 in r²SCAN, after its first step), so distances may be a few hundredths of an Å off its own minimum, or still the last one's. One k-point can split bonds that should be equal, by as much as 6% for a soft centre in a narrow gap, and so a splitting of that size doesn't show a real distortion. A guest's move off its site may be false too. Orbitals are Kohn–Sham ones at the supercell's one k-point, which misses the band edges, and count from that functional's own valence-band top with no correction for the cell's charge, so they aren't transition levels. The nearest atoms needn't all be bonded.", "host_band_edges_on_r²SCAN+rVV10's_structure_with_the_mean_potentials_aligned": {"r²SCAN+rVV10": {"valence_band_top_eV": 0.0, "conduction_band_bottom_eV": 0.59}, "HSE06": {"valence_band_top_eV": -0.17, "conduction_band_bottom_eV": 0.64}}, "host_static_permittivity_in_r²SCAN_principal_values": [14.5, 81.7, 81.7], "r²SCAN+rVV10": {"moments_and_shares": "within VASP's atomic spheres", "nearest_atoms_of_the_replaced_atom_Å": {"Se": [2.84, 2.85, 2.86, 3.07, 3.07, 3.07]}, "by_charge": {"-1": {"no_atom_moved_in_this_functional": true, "nearest_atoms_Å": {"Se": [2.41, 2.42, 2.42, 3.78, 3.84, 3.86]}, "guest_off_its_site_Å": 1.04, "largest_move_of_a_host_atom_Å": 0.1, "the_cell's_moment_μB": 0, "highest_filled_orbital": {"eV": -0.33, "percent_on_the_guest": 0}, "lowest_empty_orbital": {"eV": 1.13, "percent_on_the_guest": 1}}}}, "HSE06": {"moments_and_shares": "Hirshfeld's and Voronoi's, in our DFT code", "nearest_atoms_of_the_replaced_atom_Å": {"Se": [2.84, 2.84, 2.85, 3.06, 3.06, 3.07]}, "by_charge": {"-1": {"nearest_atoms_Å": {"Se": [2.42, 2.42, 2.42, 3.79, 3.83, 3.84]}, "guest_off_its_site_Å": 1.03, "largest_move_of_a_host_atom_Å": 0.1, "the_cell's_moment_μB": 0, "highest_filled_orbital": {"eV": -0.33, "percent_on_the_guest": 0}, "lowest_empty_orbital": {"eV": 1.42, "percent_on_the_guest": 1}}}}, "DD-RSH-CAM": {"moments_and_shares": "Hirshfeld's and Voronoi's, in our DFT code", "nearest_atoms_of_the_replaced_atom_Å": {"Se": [2.84, 2.84, 2.85, 3.07, 3.07, 3.07]}, "by_charge": {"-1": {"nearest_atoms_Å": {"Se": [2.44, 2.44, 2.44, 3.78, 3.82, 3.84]}, "guest_off_its_site_Å": 1.02, "largest_move_of_a_host_atom_Å": 0.09, "the_cell's_moment_μB": 0, "highest_filled_orbital": {"eV": -0.35, "percent_on_the_guest": 0}, "lowest_empty_orbital": {"eV": 1.32, "percent_on_the_guest": 1}}}}}, "structure": {"host": {"relaxed_in": "r²SCAN+rVV10", "relaxed_by": "our DFT code", "cell": {"a": 4.145, "c": 29.28}, "sites": [["Bi", "6c", 0, 0, 0.3994], ["Se", "3a", 0, 0, 0], ["Se", "6c", 0, 0, 0.2143]], "starting_structure": "a measured one from the Crystallography Open Database"}, "defect_in_r²SCAN+rVV10": {"supercell_vectors_Å": [[-10.362, 3.589, 0.0], [-4.145, -4.786, -9.76], [-6.217, -5.982, 9.76]], "the_16_nearest_atoms_from_the_guest_by_charge_Å": {"-1": [["Se", -2.05, -1.18, 0.5], ["Se", -0.02, 2.36, 0.5], ["Se", 2.04, -1.19, 0.51], ["Se", 2.03, 1.16, -2.97], ["Se", -2.11, 1.18, -2.98], ["Se", -0.03, -2.43, -3.0], ["Se", 2.04, 1.17, 3.34], ["Se", -2.11, 1.16, 3.33], ["Se", -0.03, -2.42, 3.33], ["Bi", 2.04, 3.52, -1.07], ["Bi", 4.08, 0.0, -1.06], ["Bi", -2.1, 3.52, -1.06], ["Bi", 2.02, -3.57, -1.06], ["Bi", -2.04, -3.56, -1.06], ["Bi", -4.13, 0.0, -1.06], ["Se", 4.13, 2.39, 0.5]]}}}, "notes": {"on all the methods": ["Charges from +1 to −1 were calculated, in a supercell of 50 atoms whose images lie 11.0 Å apart. There, at one mean-value k-point, away from Γ, VASP relaxed 43 defect structures with PBEsol, and then, with r²SCAN+rVV10, the best at each charge that the defect held. A relaxation stops, often at its first step in the second functional, once it is predicted to gain under 4 meV more in the first or 8 meV in the second (16 after its first step), and that gain is counted. One that runs out of steps may have up to 50 meV left. The size correction (after Kumagai and Oba) uses a static permittivity of 15 to 82 by axis. Of the structures in PBEsol, 24 began from random distortions, at charges of +1 and −1, and ten of these came to no usable end. Where PBEsol left other forms near the best there, the lowest few were relaxed in r²SCAN+rVV10 too. Last, one in PBEsol began from the best structure of a nearby charge. That stage, with its finds carried to nearby charges, lowered the first supercell's own state by 0.13 eV at +1.", "Only the nearest neighbours are listed, so longer bonds may be left out.", "Every value leaves out spin–orbit coupling, which in r²SCAN+rVV10 narrows the host's gap by 0.55 eV (91%).", "The host was relaxed with its symmetry kept. On a coarser k-mesh that both codes took, VASP's gap with the supercell's PAW files differs from our DFT code's in HSE06 by +0.001 eV (+0.1%), and in DD-RSH-CAM by +0.022 eV (+3.0%).", "DD-RSH-CAM's share of exact exchange comes from the electronic permittivity in r²SCAN, and wasn't made self-consistent. Fitted to the screening in the random-phase approximation on r²SCAN's bands, its inverse range is 1.19 Å⁻¹.", "Spin–orbit coupling closes the host's gap in r²SCAN, or nearly does, and may invert its bands, so that gap's change may understate how far the edges move.", "The search can still miss a lower structure. In 91 settled defects of a random sample, twelve further random starting structures at each charge that they held lowered the least energy at some Fermi level by over 0.1 eV in 11, in r²SCAN's first supercell. The median of those falls was 0.4 eV (17% of the gap), and the largest 1.9 eV. Counting unstable charges too, 27 of 424 states fell by over 0.1 eV. This record's values include no such further random structures.", "At a charge of +1, the stage with random starts replaced the search's earlier state, for a gain of under 0.5 eV. That earlier state didn't go on to any larger supercell or hybrid, where it could be the lower. ", "To scale any error here, 0.1 eV is 12% of this crystal's gap in HSE06. The tests and other runs of ours that the methods' notes cite mostly used earlier builds of the programs."], "on r²SCAN+rVV10": ["Aligned by the mean electrostatic potential, HSE06's valence-band top lies 0.17 eV below r²SCAN+rVV10's, and its conduction-band bottom 0.05 eV above r²SCAN+rVV10's, whose gap is 0.59 eV with the supercell's settings. Unless it is said below, a deep level stays put while those edges move, so its depth changes by that edge's shift.", "With r²SCAN+rVV10, VASP also relaxed the states that are stable or nearly so in a larger supercell, of 95 atoms whose images lie 14.3 Å apart, and corrected them likewise. That changed their energies by +0.29 eV at +1 and +0.08 eV at −1. In that cell they and the perfect crystal were last relaxed with four k-points in place of one, which by itself changed their energies by up to 0.13 eV. The results include those changes, while the structures are the first cell's. Any other charge takes the change of the nearest one that was repeated. Counting from the valence-band top, the first cell alone gave (0/−1) shallow, under 0.01 eV from the valence-band top by a hydrogen-like model.", "The level (0/−1) is shallow: no deeper state of its hole was found by a search that began in PBEsol, and a hydrogen-like model with a calculated band mass of 0.32 free-electron masses binds it by under 0.01 eV. No positive state was found to be stable in the gap (though the crossing (+1/−1) lies only 0.16 eV inside the valence band).", "At a charge of −1, it has 3 Se at 2.42 Å, where Bi had 6 Se at 2.85 to 3.08 Å (of which 3 Se are now 3.78 to 3.86 Å away), and lies 1.0 Å off the site.", "At a charge of +1 it or the atoms near it can rearrange, but the best such structure that was found misses being stable by 0.33 eV where it comes nearest: it has 4 Se at 2.50 to 2.57 Å, where Bi had 6 Se at 2.85 to 3.08 Å (of which 2 Se are now 3.43 to 4.19 Å away), and lies 0.7 Å off the site, and 2 Se atoms have moved 0.6 to 0.7 Å off their sites, and two Se have formed a bond of 2.38 Å.", "The chemical potentials rest on energies at 0 K in r²SCAN+rVV10, by our DFT code, of the elements, the host and any competing phases, each relaxed within its symmetry and searched for lower magnetic states in small cells. Those phases were picked from lists of known and predicted crystals by earlier calculations and learned potentials' estimates, so one may have been missed. Unmeasured cells that seem to be only the host with a little of the guest weren't counted."], "on HSE06": ["Our DFT code then relaxed the perfect cell and three of the defect's structures in HSE06, on the same lattice but without dispersion forces. The perfect cell's atoms moved by up to 0.03 Å, which gained 0.04 eV, and the defect's structures were given the same moves beforehand. The valence-band top and the gap of 0.84 eV are HSE06's by our DFT code for the crystal's own cell, whose atoms were relaxed likewise, but on a k-mesh and with its symmetry kept. That widened the gap by 0.03 eV.", "At each structure's end our DFT code searched for a lower electronic state, with the net spin free. The atoms were held in that search, so it can miss a state that is lower only once they have moved. For the states that count it found none more than 0.03 eV lower.", "With r²SCAN+rVV10, VASP also relaxed the states that are stable or nearly so in a larger supercell, of 95 atoms whose images lie 14.3 Å apart, and corrected them likewise. That changed their energies by +0.29 eV at +1 and +0.08 eV at −1. In that cell they and the perfect crystal were last relaxed with four k-points in place of one, which by itself changed their energies by up to 0.13 eV. HSE06 wasn't run in that cell, and its energies at those charges are given the same changes. Any other charge takes the change of the nearest one that was repeated.", "As the Fermi level rises through the gap, the defect's charge goes from 0 to −1. (0/−1) is shallow: no deeper state of its hole was found, and a hydrogen-like model with a calculated band mass of 0.32 free-electron masses binds it by under 0.01 eV. No positive state was found to be stable in the gap (though the crossing (+1/−1) lies only 0.02 eV inside the valence band).", "Counting from the valence-band top, the study from r²SCAN+rVV10's energies, in HSE06's gap of 0.81 eV on r²SCAN's structure, has (0/−1) shallow, under 0.01 eV from the valence-band top by a hydrogen-like model.", "At a charge of −1, it has 3 Se at 2.42 Å, where Bi had 6 Se at 2.84 to 3.07 Å (of which 3 Se are now 3.79 to 3.84 Å away), and lies 1.0 Å off the site.", "At a charge of +1 it can rearrange, but the best such structure that was found misses being stable by 0.04 eV where it comes nearest: it has 4 Se at 2.52 to 2.57 Å, where Bi had 6 Se at 2.84 to 3.07 Å (of which 2 Se are now 3.44 to 4.21 Å away), and lies 0.7 Å off the site, and 2 Se atoms have moved 0.6 to 0.8 Å off their sites, and two Se have formed a bond of 2.34 Å.", "In HSE06 some of the charge is in a band at a charge of 0, so that state is left out.", "The defect's own relaxation in HSE06 gained 0.05 eV at +1 and 0.01 eV at −1.", "These further numbers aren't settled. A state at a charge of 0 isn't counted, since some of the charge is in a band. If it is counted, then by HSE06's own states, at +1, 0 and −1, (0/−1) lies 0.30 eV inside the valence band. The energy of so spread a hole depends on the cell. At its one k-point, the perfect crystal's highest filled level lies 0.32 eV below the valence-band top, and the hole gains up to 0.09 eV by exchange with itself.", "A shallow level's depth isn't the hybrid's own, since the model takes the mass and permittivity that the study in r²SCAN used."], "on DD-RSH-CAM": ["Our DFT code then relaxed the perfect cell and three of the defect's structures in DD-RSH-CAM, on the same lattice but without dispersion forces. The perfect cell's atoms moved by up to 0.01 Å, which gained 0.01 eV, and the defect's structures were given the same moves beforehand. The valence-band top and the gap of 0.75 eV are DD-RSH-CAM's by our DFT code for the crystal's own cell, whose atoms were relaxed likewise, but on a k-mesh and with its symmetry kept. That widened the gap by 0.02 eV. DD-RSH-CAM's share of exact exchange falls from 100% at short range to 6% at long range, which is the inverse of the crystal's electronic permittivity, and is half way between at 0.4 Å.", "At each structure's end our DFT code searched for a lower electronic state, with the net spin free. The atoms were held in that search, so it can miss a state that is lower only once they have moved. For the states that count it found none more than 0.03 eV lower.", "With r²SCAN+rVV10, VASP also relaxed the states that are stable or nearly so in a larger supercell, of 95 atoms whose images lie 14.3 Å apart, and corrected them likewise. That changed their energies by +0.29 eV at +1 and +0.08 eV at −1. In that cell they and the perfect crystal were last relaxed with four k-points in place of one, which by itself changed their energies by up to 0.13 eV. DD-RSH-CAM wasn't run in that cell, and its energies at those charges are given the same changes. Any other charge takes the change of the nearest one that was repeated.", "As the Fermi level rises through the gap, the defect's charge goes from 0 to −1. (0/−1) is shallow: no deeper state of its hole was found, and a hydrogen-like model with a calculated band mass of 0.32 free-electron masses binds it by under 0.01 eV. No positive state was found to be stable in the gap (though the crossing (+1/−1) lies only 0.09 eV inside the valence band).", "Counting from the valence-band top, the study from r²SCAN+rVV10's energies, in HSE06's gap of 0.8 eV, has (0/−1) shallow, under 0.01 eV from the valence-band top by a hydrogen-like model.", "At a charge of −1, it has 3 Se at 2.44 Å, where Bi had 6 Se at 2.85 to 3.08 Å (of which 3 Se are now 3.78 to 3.84 Å away), and lies 1.0 Å off the site.", "At a charge of +1 it can rearrange, but the best such structure that was found misses being stable by 0.18 eV where it comes nearest: it has 4 Se at 2.54 to 2.60 Å, where Bi had 6 Se at 2.85 to 3.08 Å (of which 2 Se are now 3.41 to 4.18 Å away), and lies 0.7 Å off the site, and 2 Se atoms have moved 0.6 to 0.8 Å off their sites, and two Se have formed a bond of 2.35 Å.", "In DD-RSH-CAM some of the charge is in a band at a charge of 0, so that state is left out.", "The defect's own relaxation in DD-RSH-CAM gained 0.04 eV at +1 and 0.02 eV at −1.", "These further numbers aren't settled. A state at a charge of 0 isn't counted, since some of the charge is in a band. If it is counted, then by DD-RSH-CAM's own states, at +1, 0 and −1, (0/−1) lies 0.31 eV inside the valence band. The energy of so spread a hole depends on the cell. At its one k-point, the perfect crystal's highest filled level lies 0.35 eV below the valence-band top, and the hole gains up to 0.11 eV by exchange with itself.", "A shallow level's depth isn't the hybrid's own, since the model takes the mass and permittivity that the study in r²SCAN used."]}, "run_times": ["HSE06 single point, with a search for lower states, in our DFT code (50 atoms): 248 s on 8 vCPUs (Intel Xeon).", "HSE06 relaxation, with a search for lower states, in our DFT code, 4 runs (50 atoms): 246 to 1,996 s each on 8 vCPUs (AMD EPYC, Intel Xeon).", "HSE06 band edges of the host in our DFT code (5 atoms): 5 s on 16 vCPUs (AMD EPYC).", "HSE06 relaxation of the host's own cell in our DFT code (5 atoms): 45 s on 8 vCPUs (Intel Xeon).", "HSE06 band edges of the host in our DFT code (5 atoms): 14 s on 8 vCPUs (AMD EPYC).", "DD-RSH-CAM single point, with a search for lower states, in our DFT code (50 atoms): 246 s on 8 vCPUs (AMD EPYC).", "DD-RSH-CAM relaxation, with a search for lower states, in our DFT code, 4 runs (50 atoms): 438 to 994 s each on 8 vCPUs (AMD EPYC, Intel Xeon).", "DD-RSH-CAM band edges of the host in our DFT code, 2 runs (5 atoms): 8 to 17 s each on 16 vCPUs (AMD EPYC, Intel Xeon).", "DD-RSH-CAM relaxation of the host's own cell in our DFT code (5 atoms): 32 s on 8 vCPUs (AMD EPYC).", "HSE06 single point of a reference in our DFT code, 2 runs (2 atoms): 15 to 16 s each on 8 vCPUs (AMD EPYC).", "r²SCAN+rVV10 single point, with a search for lower states, in our DFT code, 2 runs (50 atoms): 53 to 123 s each on 8 vCPUs (AMD EPYC, Intel Xeon).", "r²SCAN+rVV10 single point of a reference in our DFT code, 2 runs (2 atoms): 4 to 14 s each on 8 vCPUs (AMD EPYC, Intel Xeon)."]}